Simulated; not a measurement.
{"film": "amorphous InGaZnO₄", "defect": "one added H", "series": "Added H atoms in amorphous InGaZnO₄, from site to site", "method": "Plane-wave PAW DFT in our DFT code, at the one k-point (¼, ¼, ¼) and at the film's own fixed lattice. r²SCAN found the structures, with the middle of a smooth cutoff at 330 eV in the searches and then at 540 eV. HSE06, DD-PBE0 and HISS are single points at those structures, at 510 eV. DD-PBE0 has 1/ε∞ = 0.276 of exact exchange, by the film's calculated ε∞, and HISS is a double range-separated hybrid. An even number of electrons was relaxed without spin, and then tested for a lower magnetic state in r²SCAN, but in the hybrids only at saddles with a narrow gap. \"HSE06, relaxed\" is no single point, but has each structure converged again in HSE06. At each charge DFT relaxed starting structures about the site, and for a full shell that stayed there a learned potential proposed more. The lowest form at the site was taken, which needn't be the lowest in the cell. Where hops were searched, it then settled, step by step, into any lower minimum that it reaches with its electrons kept, either over less than 0.2 eV or, if that minimum is no hop away, by a way no higher than its lowest hop. Values are for the settled form unless they say otherwise. H was searched throughout one sphere, of radius 3.5 Å about an O, so its forms lie at different places. At +1 it's a hydroxyl. At −1 it was searched as H⁻ on metal, and separately as a hydroxyl beside two electrons that metals trap within 4.2 Å of the H, and a level takes the lower of those in each method unless it says otherwise. That second search mostly began by drawing two metals together as the O between them made way. It had no learned potential, hops or settling, so how fast its form arises is unknown, and charge 0 wasn't started from it. A formation energy has the Fermi level at the conduction edge, counts O from ½O₂ and H from ½H₂ at rest, and has Kumagai and Oba's correction for a charge's images. A level (q/q′) is the Fermi level at which those charges tie. Levels are counted from the same method's conduction edge in the perfect cell, with its atoms at rest, so a negative one is in the gap and a positive one in the band. That edge is at Γ, from a 2×2×2 mesh. Electrons that spread over more than a quarter of the atoms are the band's, and give no value. Atoms' shares and charges, lengths and harmonic wavenumbers are r²SCAN's. A free energy adds the ideal gas and three modes for each atom that comes or goes, and no other change in the film's vibrations or edges. To see whether the glass itself had relaxed, each full shell's form was undone, with any missing O put back in the best of up to 25 holes. A form one hop away wasn't, and may include such a gain. It's the end of one of the lowest few hops, and others may end lower. In, Ga and Zn count as bonded to O within 2.65, 2.35 and 2.5 Å, and to H within 2.45, 2.2 and 2.25. A bond to O is broken or made if it passes that by 0.15 Å on both sides. Coordinates are in Å from the O, the vacant site, the H or the middle of two H.", "film's_making": "The film is modelled by 8 cubic, periodic and stoichiometric cells of 168 atoms, with no surface and no hydrogen of their own. A learned potential cooled each from a melt, at 10 K/ps from 1,900 to 700 K, at no pressure. r²SCAN relaxed the cells to zero pressure, though a cube keeps a shear stress of about 1 GPa, and aged them: it put a vacancy (neutral, and +2) or a proton at each O, or a hydride beside each metal atom, relaxed, undid that and relaxed again, and kept any form that was over 0.04 eV lower with no O–O or metal–metal bond. A wider search can still find lower ones. A sputtered or ALD film isn't made so, and its structure may differ.", "known_errors": "At 34 sites r²SCAN's search was repeated with twice the effort and another seed. Of their 60 forms, 49 kept their energy within 0.05 eV. Seven came out lower, by up to 0.4 eV (about 30% of r²SCAN's gap), and four higher, by up to 0.75. Forms in five compositions were relaxed again in cells eight times as large, in r²SCAN at the lower cutoff and with no new search. Some bare vacancies then gave their electrons to the band, and fell by 0.4 to 1.5 eV (30% of r²SCAN's gap or more), so the small cell can hold forms that a film wouldn't. They were all three neutral ones whose filled level lay within 0.3 eV of the conduction edge, three of 13 from there to 0.7, and seven of nine at +1 within 0.6, but none of 13 deeper forms. With electrons kept at the defect, 39 levels moved by 0.05 eV (root mean square; 4% of that gap), and 81 formation energies by 0.06, but 20 others, in which more than five atoms move over 0.5 Å, by 0.18 (15%). At the same structures, 16 r²SCAN levels differed in VASP by 0.04 eV, and 40 formation energies by 0.07 (root mean squares; 3 and 5% of the gap). From each method's conduction edge, 29 levels lay on average 0.57 eV higher in r²SCAN than in the RPA with G₀W₀'s edge, and 0.40 higher in HSE06 (19 and 14% of G₀W₀'s gap). DD-PBE0's and HISS's differed from the RPA's by 2 and 5% of it (root mean squares), though their gaps are 17% wider. Those tests were made before the hydroxyl was searched at −1. With about twice the starts its energy stayed within 0.05 eV at 17 of 24 sites, fell at six, by up to 0.3 eV (about 25% of r²SCAN's gap), and rose at one, by 0.4. A site then also starts from the whole cell's other minima, which lowered about one in eight, by a median of 0.3 eV and up to 1.2. Others may be missed by as much. In cells eight times as large, 20 forms with two electrons trapped beside one H were relaxed again too. Five of the nine whose filled level lay over r²SCAN's conduction edge or within 0.3 eV of it gave them to the band, but none of 11 deeper ones. With their electrons kept, their levels moved by 0.05 eV (root mean square; 3% of r²SCAN's gap). With the hydroxyl, 13 r²SCAN levels differed in VASP by 0.02 eV (2% of the gap), and 11 lay on average 0.57 eV over the RPA's, HSE06's 0.36 over, DD-PBE0's 0.04 under and HISS's 0.06 over (19, 12, 1 and 2% of G₀W₀'s gap). The correction for images puts its whole charge at the H, which by a model of two point charges lowers its level by about 0.02 eV.", "lab_check": "We found no measured thermodynamic level or formation energy of this defect in an amorphous film, so those and their trends with composition are unchecked. r²SCAN and HSE06 make H a shallow donor in crystalline ZnO, In₂O₃ and β-Ga₂O₃, as H or muonium is observed to be, while DD-PBE0 and HISS put its (+1/−1) level 0.3 eV under β-Ga₂O₃'s conduction edge. In dense amorphous InGaZnO₄ each method makes the lowest H⁺ stabler than the lowest H⁻ up to the conduction edge, in all eight cells, and in HSE06 no neutral atom was stable at any of 58 sites, as measured carriers and muons imply. A hydroxyl beside two trapped electrons, which was searched after that check, is stabler than the cell's lowest H⁺ at the edge in one of them in DD-PBE0 and HISS, and in none in r²SCAN or HSE06. With no bar set, H⁻'s filled level there (at the 50 or so sites where it stood out from the valence band) was on average 27% shallower in HSE06 than a measured state that grows with H but may be OH's, and 3 to 6% deeper in HISS and DD-PBE0. Five of hydrogen's harmonic wavenumbers in crystalline ZnO and In₂O₃ were 5.3% from measured ones in r²SCAN (root mean square, with the stretches' anharmonicity taken out), which just misses our bar of 5%. HSE06's gap of amorphous InGaZnO₄ is 21% under measured ones, and DD-PBE0's and HISS's are 8 to 9% over.", "cell": {"atoms": "In24 Ga24 Zn24 O96", "side_Å": 12.85, "film's_density_g/cm³": 5.84}, "site": "cell 7, site 153, an O that was chosen at random, apart from its cell's others", "cell's_gap_eV": {"r²SCAN": 1.25, "HSE06": 2.35, "DD-PBE0": 3.3, "HISS": 3.25, "HSE06, relaxed": 2.42}, "calculated_static_permittivity_in_the_correction": 13.1, "charges": [{"charge": "+1", "starting_structures": "58, of which 12 went to another place or bonding", "hydrogen_is": "a hydroxyl", "hydrogen": [{"nearest_O_Å": 0.969, "next_O_Å": 2.14, "between_those_O_Å": 2.94, "nearest_O's_metals": "Ga at 1.98 Å (5 O), In at 2.20 Å (6 O), Zn at 2.30 Å (5 O)", "Bader_charge_e": 0.58}], "from_the_chosen_site_Å": 2.74, "film's_change": {"furthest_move": "Zn by 0.91 Å", "move_over_0.5_Å": "2 Zn", "bonds_broken": "1 Ga–O and 2 Zn–O", "bonds_made": "2 Zn–O"}, "atoms_within_3.5_Å_xyz": "H 0.00 0.00 0.00; O -0.37 -0.20 0.88; O 1.80 0.75 -0.87; Zn 0.51 2.08 -1.30; Ga -2.25 0.36 1.12; In 0.60 1.30 2.16; O 0.48 -2.35 -1.00; Zn 0.62 -2.25 1.21; O 0.39 2.61 0.57; O -2.62 -0.68 -0.69; In 2.31 -1.19 -1.28; Zn -1.43 -1.92 -1.65; O 2.46 -1.51 0.85; O -1.53 1.42 2.67", "H's_wavenumbers_cm⁻¹": [3664, 864, 702], "formation_energy_eV": {"r²SCAN": -0.72, "HSE06": -0.59, "DD-PBE0": -0.23, "HISS": -0.42, "HSE06, relaxed": -0.54}, "of_which_the_images'_correction_in_r²SCAN_eV": 0.1}, {"charge": "0", "searched_without": "any start from the hydroxyl beside trapped electrons, which with one electron may be a form too, and the lowest", "starting_structures": "2, of which 1 trapped their charge elsewhere in the film and 1 gave electrons to the conduction band", "no_form": "r²SCAN found none here, and the hybrids weren't tried."}, {"charge": "−1", "searched_as": "H⁻ on metal", "starting_structures": "45, of which 11 went to another place or bonding and 5 gave electrons to the conduction band", "hydrogen_is": "H on metal", "hydrogen": [{"nearest_O_Å": 2.666, "its_metals": "Zn at 1.59 Å (3 O), In at 1.93 Å (5 O)", "Bader_charge_e": -0.45}], "from_the_chosen_site_Å": 2.71, "film's_change": {"furthest_move": "O by 2.04 Å", "move_over_0.5_Å": "1 O", "bonds_broken": "1 Zn–O", "bonds_made": "2 Zn–O"}, "atoms_within_3.5_Å_xyz": "H 0.00 0.00 0.00; Zn 0.83 1.29 -0.43; In -0.26 -1.76 -0.74; Zn -2.50 0.57 -0.27; O 0.10 -2.27 1.40; O -1.83 1.60 1.19; O -2.20 -0.89 -1.39; Ga 1.23 -1.21 2.41; O 1.82 -2.05 -1.13; O -0.38 2.36 -1.78; O 2.50 -0.08 1.66; O 1.54 2.43 1.01; O 2.11 1.59 -1.78; O -2.74 -1.05 1.37; In -1.77 0.17 2.76; O 0.20 -0.06 3.38", "H's_wavenumbers_cm⁻¹": [1754, 828, 623], "formation_energy_eV": {"r²SCAN": 1.15, "HSE06": 1.09, "DD-PBE0": 0.69, "HISS": 0.79, "HSE06, relaxed": 1.04}, "of_which_the_images'_correction_in_r²SCAN_eV": 0.1, "to_add_for_a_free_energy_eV": {"for its H, against 0.05 bar of H₂": {"100 °C": 0.31, "250 °C": 0.43}}}, {"charge": "−1", "searched_as": "a hydroxyl beside two trapped electrons", "starting_structures": "99, of which 55 gave electrons to the conduction band, 3 went to another place or bonding and 3 trapped their charge elsewhere in the film. The structure given was relaxed from a minimum of another search in this cell", "hydrogen_is": "a hydroxyl", "hydrogen": [{"nearest_O_Å": 0.981, "next_O_Å": 1.84, "between_those_O_Å": 2.78, "nearest_O's_metals": "Ga at 1.96 Å (4 O), In at 2.24 Å (5 O), Zn at 2.37 Å (5 O)", "Bader_charge_e": 0.59}], "trapped_electrons": {"of_the_highest_filled_level": "In with 5 O has 17% (and gains 0.54 e), In with 5 O has 17% (and gains 0.54 e)", "closest_of_those_metals": "In–In at 2.81 Å, against 3.24 in the perfect film"}, "from_the_chosen_site_Å": 3.13, "film's_change": {"furthest_move": "O by 1.79 Å", "move_over_0.5_Å": "8 O, 1 In and 1 Ga", "bonds_broken": "4 In–O, 2 Ga–O and 2 Zn–O", "bonds_made": "1 In–O and 4 Zn–O"}, "atoms_within_3.5_Å_xyz": "H 0.00 0.00 0.00; O 0.07 -0.07 0.98; O -0.74 0.35 -1.65; Zn 0.57 1.84 -1.13; Ga -1.65 0.64 1.59; Zn -0.70 -1.63 -1.78; O 1.21 -2.17 -0.97; Zn 1.33 -2.07 1.15; O 2.36 1.12 -1.03; In 1.26 1.42 2.15; O 0.85 2.71 0.61; O -2.39 1.84 0.47; In 2.92 -0.81 -1.28; In -3.04 0.65 -1.28; O -0.20 -2.76 2.04; O -1.82 -2.84 -0.70; O -0.78 1.62 2.94; O -2.46 -0.85 2.27; O 3.15 -1.24 0.85", "H's_wavenumbers_cm⁻¹": [3383, 940, 897], "trapped_electrons'_Kohn–Sham_level_eV": {"r²SCAN": -0.18, "HSE06": -0.75, "DD-PBE0": -1.59, "HISS": -1.25, "HSE06, relaxed": -0.88}, "formation_energy_eV": {"r²SCAN": 0.44, "HSE06": 0.14, "DD-PBE0": -0.27, "HISS": -0.27, "HSE06, relaxed": 0.11}, "of_which_the_images'_correction_in_r²SCAN_eV": 0.07, "relaxed_at_+1,_in_r²SCAN_at_the_lower_cutoff": {"over_the_form_given_at_+1_eV": 0.3, "film's_furthest_atom_from_its_first_place_Å": 1.69}}], "level_(+1/−1)_from_the_conduction_edge_eV": {"r²SCAN": 0.58, "HSE06": 0.37, "DD-PBE0": -0.02, "HISS": 0.07, "HSE06, relaxed": 0.33}, "that_level_with_each_form_at_−1_eV": {"searched as H⁻ on metal": {"r²SCAN": 0.94, "HSE06": 0.84, "DD-PBE0": 0.46, "HISS": 0.6, "HSE06, relaxed": 0.79}, "searched as a hydroxyl beside two trapped electrons": {"r²SCAN": 0.58, "HSE06": 0.37, "DD-PBE0": -0.02, "HISS": 0.07, "HSE06, relaxed": 0.33}}, "stable_charge_at_the_conduction_edge,_before_any_hop": {"r²SCAN": "+1", "HSE06": "+1", "DD-PBE0": "−1", "HISS": "+1", "HSE06, relaxed": "+1"}, "those_methods_agree_on_it": false, "notes": ["At charge +1, the film doesn't go back once the defect is undone, but in r²SCAN stays 0.14 eV over where it began.", "In the second form at −1, in r²SCAN, the highest filled level lies over the conduction edge or within 0.3 eV of it, so in a larger cell the band may take its electrons.", "In the second form at −1, the film doesn't go back once the defect is undone, but in r²SCAN stays 0.50 eV over where it began."], "note_on_the_runs": "A run of rough relaxations has up to four, with the time of all and the steps of the longest.", "run_times": ["rough r²SCAN relaxations of a search, in our DFT code, 32 runs (168 to 169 atoms): 43 to 578 s each on 8 vCPUs (AMD EPYC).", "relaxations with a learned potential, and not DFT, 2 runs (169 atoms): 3 to 7 s each on one shared H100.", "r²SCAN relaxation and single point, in our DFT code, 5 runs (168 to 169 atoms): 170 to 266 s each on 8 vCPUs (AMD EPYC, Intel Xeon).", "single points in HSE06, DD-PBE0, HISS, with the search for lower states, in our DFT code, 3 runs (168 to 169 atoms): 37 to 50 s each on one H200.", "HSE06 relaxation and single point, in our DFT code, 3 runs (168 to 169 atoms): 20 to 29 s each on one H200.", "r²SCAN force constants by finite differences, in our DFT code, 3 runs (169 atoms): 201 to 419 s each on 8 vCPUs (AMD EPYC).", "the molecule H₂ in each method, in our DFT code (2 atoms): 114 s on 8 vCPUs (AMD EPYC).", "rough r²SCAN relaxations of a search, in our DFT code, 28 runs (168 to 169 atoms): 70 to 4,890 s each on 4 vCPUs (AMD EPYC, Intel Xeon).", "single points in HSE06, DD-PBE0, HISS, with the search for lower states, in our DFT code (169 atoms): 54 s on one H100.", "HSE06 relaxation and single point, in our DFT code (169 atoms): 30 s on one H100.", "r²SCAN relaxation and single point, in our DFT code (168 atoms): 13 s on one H200.", "single points in r²SCAN, HSE06, DD-PBE0, HISS, with the search for lower states, in our DFT code (168 atoms): 134 s on one H200.", "single points in HSE06, with the search for lower states, in our DFT code (168 atoms): 43 s on one H200."]}